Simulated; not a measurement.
{"formula": "NiIr2Zn4", "space_group": "I4/mmm", "property": "Mössbauer parameters", "of": {"nucleus": "193Ir"}, "method": {"name": "r²SCAN", "program": "dft", "known_error": "These runs use's own PAW data, which differ from the ground state's."}, "notes": ["Spin–orbit coupling is left out, which can move the gradients at and beside Ir. In our tests it moved some heavy elements' by next to nothing, and Bi's in Bi₂Se₃ by over half."], "structure": {"cell": {"a": 5.802, "c": 5.967}, "sites": [["Ni", "2a", 0, 0, 0], ["Ir", "4c", 0, 0.5, 0], ["Zn", "8f", 0.25, 0.25, 0.25]], "relaxed_in": "r²SCAN", "starting_structure": "a calculated one from the Alexandria database"}, "values": {"sites": {"Ir": {"isomer_shift_mm_per_s": -0.67, "quadrupole_splitting_mm_per_s": -2.22, "Vzz_1e21_V_per_m2": -13.0, "asymmetry": 0.8, "Vzz_axis": "along c"}}}, "ground_state": {"method": "r²SCAN", "program": "dft", "energy_above_hull_meV_per_atom": 27, "magnetic_order": "none"}, "notes_on_the_results": {"notes": ["The parameters are for atoms at rest. Velocities are for the γ ray of 73 keV. The splitting has the sign of eQVzz, for the ground level's tabulated quadrupole moment Q of +751 mb (Stone, IAEA, INDC(NDS)-0833, 2021).", "By Löwdin's projections in the DFT code, Ir's d orbitals hold 8.60 electrons, and dxy + dx²−y² − (dxz + dyz)/2 − dz² is +0.16, with z along the axis of Vzz. These counts move charge from anions to cations, so they compare only between sites with like neighbours, and to about 0.03 electron. A positive imbalance makes Vzz more positive, but uneven p orbitals, which aren't counted, often outweigh it.", "The isomer shift is against Ir metal, from the density at the nucleus by a straight line that is fitted to the measured shifts of 7 sites. So few sites make the known error itself unsure, and five of them are complex ions, which we calculated in salts of our own choice."]}, "run_times": {"this_property": ["r²SCAN single point with electric field gradients (7 atoms, 16×16×16 k-mesh): 59 s on 4 vCPUs (Intel Xeon).", "r²SCAN single point with electric field gradients on a coarser k-mesh as a check (7 atoms, 1,944 k-points): 65 s on 4 vCPUs (Intel Xeon).", "r²SCAN single point (7 atoms, 864 k-points): 12 s on 4 vCPUs (AMD EPYC).", "Together these used 9.1 vCPU-minutes."]}}